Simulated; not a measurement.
{"property": "binding energies and charge levels of a defect pair", "host": "zinc-blende InP", "formula": "InP", "space_group": "F-43m", "defect": "C on a site of P next to Si on a site of In", "symbol": "C_P–Si_In", "method": "The defects' values and the gaps are calculated by DFT, and not measured. The main ones are the hybrid HSE06's, with r²SCAN's beside them where those were obtained. The program is the DFT code, a plane-wave PAW code, at 420 eV, with one mean-value k-point in each supercell. In every functional the cell is held at r²SCAN's lattice, and the host's sites and the distances between them are r²SCAN's. At each charge r²SCAN relaxed many starts in the small cell (sites, bonds made or broken, spins and random moves), and the best of those in the main cell. HSE06 then relaxed the best few at the charges that might be stable, with further starts where a carrier might settle on one atom. In the main cell the lowest states' energies add r²SCAN's change from that k-point to a 2×2×2 mesh. Charged cells have Kumagai and Oba's correction (Phys. Rev. B 89, 195205), by our own code, with the static permittivity. Band edges are the perfect crystal's in the same functional, a hybrid's from a coarse mesh plus r²SCAN's change to a fine one, and they aren't shifted to the measured gap. As a check of the size, r²SCAN's lowest structures were relaxed again in the large cell. There is no spin–orbit coupling, dispersion term or vibrational energy. Each run's spin is collinear and fixed. Open shells with no net spin were tried only on dangling bonds in a covalent crystal, or where some moments had turned over by themselves. Holes on separate anions were mostly tried only with parallel spins, so their net spin is undecided.", "known_error": "Against 60 measured levels of pairs, most of them in Si and none a deep one in an oxide, this method's HSE06 missed by 0.09 eV on average and by at most 0.42, so close levels or spins may be in the wrong order, and 14 of the 60 came out metastable or at or beyond a band's edge. Against 18 measured binding energies HSE06 missed by 0.21 eV on average and by at most 0.74, nearly always binding too strongly. Other functionals' values weren't checked against measurements. Levels in wide-gap oxides and nitrides are probably less sure, since they move with the share of exact exchange. The large cell moved about 95% of r²SCAN's levels and bindings by 0.09 eV or less, though it tends to move a layered host's further. Searching 61 defects again, with three times the random moves, found a lower state in HSE06 for 5 of them, by 0.2 to 0.5 eV, and at 7 of 183 stable charges.", "definitions": "The two parts are nearest neighbours of their kinds of site, and an interstitial lies beside its partner or on an atom beside it. A binding energy is the separate parts' energy less the pair's, so it's positive where they attract. At a fixed charge the parts share it in the cheapest way that their counted states allow, which may leave a hole (h⁺) or an electron (e⁻) to the crystal. At a given Fermi level each has its own stable charge, and electrons come and go at that level. A neutral defect is the lowest of its neutral state and its charged ones with their carriers given to the crystal, at the band's edge or self-trapped. Each charge has the lowest sites, shape and spin that were found for it, so a level may join states on unlike sites. Levels are thermodynamic. Stable charges, structures and unlabelled values are HSE06's. A level at or just beyond an edge is of a localised state, and may lie inside the real gap, above all where HSE06's is too narrow. Another functional's values are for the same charges, from its own valence band, and may lie outside its own gap. They're left out where no such state was obtained in it, or its lowest isn't counted. A state isn't counted if a carrier has over 30% of its weight spread on the far half of the atoms, so shallow, hydrogen-like levels are missing, and such a donor or acceptor shows as charged across the gap. Nor is one in which the host breaks down at an extreme charge, by joining its anions with more holes than the parts bring or by further atoms leaving their sites, though most that have a milder charge's shape do count, as do most pairs with v_O at +2. Such states weren't searched in full. A state's energy is its cell's less the perfect cell's, with its electrons exchanged at the valence band's top and no reservoir for its atoms. Its nearest atoms are in Å from its middle. An atom's moment is the spin in its share of the cell, which can be a neighbour's dangling bond's. A small v is a vacancy.", "notes_with_values_in_HSE06_unless_they_name_another_method": [], "band_gap_eV": {"HSE06": 1.35, "r2SCAN": 1.03}, "binding_energies": {"at_fixed_charge": [{"reaction": "C_P(-1) + Si_In(+1) → C_P–Si_In(0)", "binding_eV": {"HSE06": 0.54, "r2SCAN": 0.54, "r2SCAN_in_the_large_cell": 0.56}}], "by_fermi_level_in_HSE06": [{"fermi_level": "the valence band's top", "reaction": "C_P(-1) + Si_In(+1) → C_P–Si_In(0)", "binding_eV": {"HSE06": 0.54}}, {"fermi_level": "mid-gap", "reaction": "C_P(-1) + Si_In(+1) → C_P–Si_In(0)", "binding_eV": {"HSE06": 0.54}}, {"fermi_level": "the conduction band's bottom", "reaction": "C_P(-1) + Si_In(+1) → C_P–Si_In(0)", "binding_eV": {"HSE06": 0.54}}], "between_neutral_defects_in_HSE06": {"binding_eV": {"HSE06": 1.89}, "with_their_carriers_in_the_crystal": ["C_P(-1)", "Si_In(+1)"]}, "further_apart_in_r2SCAN": {"charge": 0, "about": "Some pairings beyond nearest neighbours, on the nearest pair's kinds of site, each relaxed once at its spin, with no search. A negative energy means that it's bound more strongly.", "pairings": [{"sites_apart_Å": 4.9, "energy_above_the_nearest_pair_eV": {"r2SCAN": 0.27}}]}}, "stable_charges_in_HSE06": [0], "charge_transition_levels": [], "parts_alone": {"C_P": {"stable_charges_in_HSE06": [-1], "charge_transition_levels": []}, "Si_In": {"stable_charges_in_HSE06": [1], "charge_transition_levels": []}}, "states": [{"method": "HSE06, with r²SCAN's change to the finer mesh in its energy", "charge": 2, "stable_for_fermi_levels_eV": null, "net_spin_μB": 0, "structure": "One C lies between the sites, with 1 Si at 1.89 Å, 1 P at 1.93 Å and 2 In at 2.33 Å. One P lies between the sites, with 1 C at 1.93 Å, 1 Si at 2.21 Å and 2 In at 2.65 Å. One Si lies on a 4-fold site of In, with 1 C at 1.89 Å and 3 P at 2.21 to 2.30 Å. A 4-fold site of P is empty, 1.18 Å from the C, 3.11 Å from the P and 2.44 Å from the Si. A 4-fold site of P is empty, 3.02 Å from the C, 1.14 Å from the P and 2.74 Å from the Si. The two empty sites are 4.18 Å apart.", "energy_eV": {"HSE06": 5474.738}, "of_which_Kumagai_Oba_correction_eV": 0.219}, {"method": "HSE06, with r²SCAN's change to the finer mesh in its energy", "charge": 0, "stable_for_fermi_levels_eV": [0.0, 1.35], "net_spin_μB": 0, "structure": "One Si lies 0.34 Å from a 4-fold site of In, with 1 C at 1.89 Å and 3 P at 2.37 Å. One C lies 0.33 Å from a 4-fold site of P, with 1 Si at 1.89 Å and 3 In at 2.30 Å. Those two atoms are 1.89 Å apart.", "energy_eV": {"HSE06": 5473.909}, "of_which_Kumagai_Oba_correction_eV": 0, "nearest_atoms": ["Si 0.55 0.54 -0.54", "C -0.55 -0.54 0.54", "In -1.95 -1.95 -0.62", "In -1.95 0.62 1.95", "In 0.62 -1.95 1.95", "P -0.61 2.01 -2.01", "P 2.01 2.01 0.61", "P 2.01 -0.61 -2.01"]}], "search": {"charges_tried": [-2, -1, 0, 1, 2], "r2SCAN_relaxations_in_the_small_cell": 268, "r2SCAN_relaxations_in_the_main_cell": 16, "HSE06_relaxations": 2}, "host_crystal": {"lattice": "relaxed in r²SCAN", "primitive_cell_Å": ["2.9536 -2.9536 0.0000", "-2.9536 0.0000 -2.9536", "2.9536 2.9536 0.0000"], "atoms_Å": ["In 0.0000 0.0000 0.0000", "P 1.4768 -1.4768 -1.4768"], "static_permittivity_in_r2SCAN_xx_yy_zz": [12.7, 12.7, 12.7], "supercells": {"small": {"atoms": 64, "nearest_image_Å": 11.8}, "main": {"atoms": 216, "nearest_image_Å": 17.7, "matrix": [[-3, -6, -3], [-3, 0, 3], [-3, 0, -3]], "k_point": [0.23, -0.23, -0.25]}, "large": {"atoms": 512, "nearest_image_Å": 23.6}}}, "run_times": ["search of many r²SCAN relaxations, four at a time, in the small cell, 9 runs (64 atoms): 1,023 to 1,847 s each on 16 vCPUs (AMD EPYC).", "r²SCAN relaxation, in the main cell, 18 runs: 4 to 13 s each on one H100.", "HSE06 band edges, in the primitive cell (2 atoms): 10 s on 32 vCPUs (AMD EPYC).", "r²SCAN band edges, in the primitive cell, 2 runs (2 atoms): 5 to 24 s each on 32 vCPUs (AMD EPYC).", "HSE06 relaxation, in the main cell, 3 runs: 12 to 16 s each on one H100.", "r²SCAN single point, in the main cell on 2×2×2 k-points, 8 runs: 8 to 15 s each on one H100.", "r²SCAN single point, in the main cell, 2 runs: 4 to 5 s each on one H100.", "r²SCAN relaxation, in the large cell, 2 runs: 12 to 16 s each on one H100."]}